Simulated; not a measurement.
{"formula": "ZnFe2O4", "space_group": "Fd-3m", "property": "orbital make-up of the electronic states", "method": {"name": "r²SCAN+U (U = 2.5 eV on Fe), with Löwdin's projections of the states", "program": "our DFT code", "known_error": "In our tests on eleven compounds of Cr to Ni, VASP's U, which acts on other orbitals than our DFT code's, gave the d states 1 to 9 points more of the valence edge, in one made the lowest empty state another band's, and moved the d states' centre up by up to 0.4 eV and the anion's p down by up to 0.6 in the five where those were compared, while another choice of orbitals often changes a share by 10 to 60% of itself."}, "notes": ["Our DFT code projects the states on free atoms' orbitals, made orthogonal by Löwdin's method, and our own script averages over energy, so counts and shares are approximate.", "A shell's centre is the mean energy of the middle 80% of its filled states, over all its element's atoms, and its marks are the means around their 10% and 90% points. Its count includes its share of the bonds, so a formally empty shell has one too.", "What a shell has below the lowest energy that is counted, as in the 2s bands of N, O and F, is left out, so its count can be short.", "In our tests against measurement (in arXiv:1505.05245 and arXiv:2007.11150), r²SCAN put the d states of Zn and Cd 1.6 to 3.2 eV too high.", "Energies are from the valence-band top, and states are counted down to −12 eV, or −17 for Zn 3d. A shell may have gaps between its marks, so its centre is a mean and needn't be a level. Weight in a distant band can pull a mark far out, and the centre too.", "The U lowers the filled states of the shell that it acts on and raises the empty ones, so these figures depend on its size.", "The shares of the highest filled and the lowest empty state are means over any states that are degenerate with them. Those within 0.3 eV can differ, since a flatter band nearby can outweigh that state.", "The rest of the states lies in shells that aren't named, such as most elements' outer s, or in no orbital, as between the atoms. Most metals' empty p shells aren't projected on, so their neighbours' counts and shares take in part of that weight.", "The remaining notes are on the crystal's structure and ground state.", "In our tests on oxides, the gap in r²SCAN with a U missed measured ones by 0.5 eV on average, and was about as often too wide as too narrow.", "r²SCAN+U can choose the wrong magnetic order, or give one to a crystal that really has none."], "structure": {"origin_choice": 2, "cell": {"a": 8.449}, "sites": [["Zn", "8a", 0.125, 0.125, 0.125], ["Fe", "16d", 0.5, 0.5, 0.5], ["O", "32e", 0.26, 0.26, 0.26]], "relaxed_in": "r²SCAN+U (U = 2.5 eV on Fe)", "starting_structure": "a measured one from the Crystallography Open Database"}, "values": {"filled_shells": {"Zn 3d": {"electrons_per_atom": 9.9, "centre_eV": -4.71, "lower_mark_eV": -5.7, "upper_mark_eV": -2.5}, "Fe 3d": {"electrons_per_atom": 5.6, "centre_eV": -5.89, "lower_mark_eV": -7.3, "upper_mark_eV": -2.1}, "O 2p": {"electrons_per_atom": 5.3, "centre_eV": -3.1, "lower_mark_eV": -6.2, "upper_mark_eV": -0.7}}, "shares_within_0.3_eV_of_the_valence_band_top_percent": {"O 2p": 77, "Fe 3d": 18, "Zn 3d": 3, "the rest": 2}, "shares_within_0.3_eV_of_the_conduction_band_bottom_percent": {"Fe 3d": 93, "O 2p": 6, "the rest": 2}, "shares_of_the_highest_filled_state_percent": {"O 2p": 78, "Fe 3d": 19, "Zn 3d": 2, "the rest": 1}, "shares_of_the_lowest_empty_state_percent": {"Fe 3d": 94, "O 2p": 3, "the rest": 4}}, "ground_state": {"method": "r²SCAN+U", "program": "our DFT code", "energy_above_hull_meV_per_atom": 0, "magnetic_order": "antiferromagnetic"}, "run_times": {"this_property": ["Our DFT code, r²SCAN+U single point with density of states (28 atoms, 75 k-points, 700-point k-mesh for the density of states, spin-polarised): 2.5 min on 16 vCPUs (AMD EPYC)."]}}